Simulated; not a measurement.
{"material": "A free film of monoclinic (P2₁/c) Hf0.5Zr0.5O2 with (010) faces, 6 layers of cations thick, at its crystal's own lattice, with 2 × (O replaced by NH) on each face of the cell", "series": ["A free film of monoclinic (P2₁/c) Hf0.5Zr0.5O2 with (010) faces, 6 layers of cations thick, at its crystal's own lattice, with both faces ended alike. What changes is the ending.", "A free film of Hf0.5Zr0.5O2 with faces that come from the fluorite cube's {100}, 6 layers of cations thick, at its crystal's own lattice, with 2 × (O replaced by NH) on each face of the cell. What changes is the phase and its face.", "A free film of a compound in the phase monoclinic (P2₁/c) with (010) faces, 6 layers of cations thick, at its crystal's own lattice, with 2 × (O replaced by NH) on each face of the cell. What changes is the compound.", "A free film of monoclinic (P2₁/c) Hf0.5Zr0.5O2 with (010) faces, 6 layers of cations thick, at its crystal's own lattice, with n × (O replaced by NH) on each face of the cell. What changes is the number n."], "method": "Plane-wave PAW DFT in VASP 6.6.1, with static nuclei and a 600 eV cutoff, on a neutral periodic film of Zr6Hf6O20N4H4 with 14 Å of vacuum and a dipole correction. It was cut from the crystal's r²SCAN+rVV10 structure (indexed on a cell of 5.107, 5.209 and 5.268 Å at 90.0°, 99.2° and 90.0°), with a face of 5.107 × 5.268 Å at 80.8°. Hf and Zr fill alternate planes, which cross the film. Energies are on a 2×2 k-mesh that is shifted off Γ. Levels are on a 2×2 one with Γ, which can miss a band's edge, and so are HSE06's energies, as differences from r²SCAN+rVV10's. One-shot HSE06 is HSE06's energy and levels on r²SCAN+rVV10's orbitals, without self-consistency. There is no vibrational energy, substrate or electrode. The learned potential PET-MAD, with an electrostatic term of ours, relaxed 1374 arrangements of a face on 1 cut of the crystal, with the inside held, and then 29 whole films. With its steps, r²SCAN+rVV10 relaxed 4 structures, and this is the lowest that keeps the phase. The others ended +0.01, +0.01 and +0.34 eV from it. No larger cell was searched, and no other phase unless the film fell into it. Every atom was free, with no symmetry. The other functionals' values are single points on that structure and on its crystal's. By our own marks, a film keeps its phase if at most a twentieth of its middle layers' bonds break, as few are new, and as vectors they lie within 0.42 Å of the crystal's on average. A bond that moves by over 1.2 Å counts as broken.", "known_errors": ["We have no measured energy for this sort of ending.", "The crystals' ionisation energies in HSE06, one-shot or self-consistent, against 9 from photoemission on oxides and GaN: 7% off on average (our mark is 10%), and 3 are too large in size; the changes between them are 71% off (mark 50%), and 24 of 27 go the right way. This missed our marks.", "A search with twice the effort, from another seed, found a lower form, by over 0.02 J/m², in 3 of 34 films with an ending or moved ions that keep their phase. The largest gain was 0.09 J/m², or 8% of their mean surface energy.", "The records give the forms so found, but a film with no such start may have missed as much.", "With hydrogen on the faces, the levels depend on which of several nearly tied arrangements is lowest. In 33 of our first 94 watered films with several forms, those within 0.1 eV of each other differed by over 0.5 eV in the vacuum's step, and by up to 1.9 eV, or 30% of an ionisation energy.", "In PBEsol, Quantum ESPRESSO's energies for each area differ from VASP's by 1.1% on average, in 82 of our bare films.", "On average over the 306 of our bare Hf0.5Zr0.5O2 films that had both, one-shot HSE06 differs from self-consistent HSE06 by 0.2% in the energy for each area, +0.05 eV (+0.6%) in the ionisation energy and +0.13 eV (+2.4%) in the gap."], "thickness_at_the_crystal's_density_nm": 1.56, "r²SCAN+rVV10_phase": "Of the 42 bonds that its middle has as cut, it has broken 2, and it has made 0 new. As vectors they lie 0.24 Å from the crystal's. The coordination there is 6.7. So it keeps its phase.", "energies": {"about": "The film's energy over that of its crystal and the gases, for the area of its two faces, so it's their mean. The cell takes up 4 NH3 and gives off 4 H2O, as free molecules at 0 K.", "surface_energy_J_per_m2": {"r²SCAN+rVV10": 2.965, "r²SCAN": 2.791, "PBEsol": 2.551, "LDA": 2.774, "one-shot HSE06": 2.557, "HSE06": 2.556, "spread_as_percent_of_the_main_value": 14}, "the_compound's_usual_phase": "monoclinic (P2₁/c)", "the_film's_energy_over_that_phase's_crystal_and_the_gases_meV_per_cation": {"r²SCAN+rVV10": 819.3, "r²SCAN": 771.3, "PBEsol": 704.8, "LDA": 766.6, "one-shot HSE06": 706.6, "HSE06": 706.3}, "coverage": "7.53 × (O replaced by NH) per nm²", "energy_of_the_change_from_the_bare_film_eV": {"for": "each (O replaced by NH)", "r²SCAN+rVV10": 1.059, "r²SCAN": 1.1, "PBEsol": 0.957, "LDA": 0.934, "one-shot HSE06": 0.996, "HSE06": 0.996, "methods_agree_on_the_sign": "yes"}}, "r²SCAN+rVV10_stress": {"about": "The film's stress beyond its crystal's, as the mean of its two faces. It's positive where a face would shrink, and x is along the cell's first axis.", "surface_stress_N_per_m": {"xx": -1.97, "yy": 1.65, "xy": 0.98}}, "levels_eV": {"the_top's_vacuum_over_the_bottom's": {"r²SCAN+rVV10": 0.01, "r²SCAN": 0.01, "PBEsol": 0.02, "LDA": 0.01, "HSE06": 0.01}, "about_the_edges": "Against the vacuum beside each face. The film's own edges are its last filled and first empty levels, wherever in the film they lie. The crystal's edges are those of the bulk, placed by the mean potential at the middle layers' cations, so they leave out surface states and confinement.", "the_film's_own_edges": {"r²SCAN+rVV10": {"top": {"ionisation_energy": 5.71, "electron_affinity": 1.85}, "bottom": {"ionisation_energy": 5.69, "electron_affinity": 1.84}, "gap": 3.86}, "one-shot HSE06": {"top": {"ionisation_energy": 6.31, "electron_affinity": 1.4}, "bottom": {"ionisation_energy": 6.29, "electron_affinity": 1.38}, "gap": 4.91}, "HSE06": {"top": {"ionisation_energy": 6.26, "electron_affinity": 1.41}, "bottom": {"ionisation_energy": 6.25, "electron_affinity": 1.4}, "gap": 4.85}}, "the_crystal's_edges": {"r²SCAN+rVV10": {"top": {"ionisation_energy": 5.84, "electron_affinity": 1.58}, "bottom": {"ionisation_energy": 5.83, "electron_affinity": 1.56}, "gap": 4.27}, "one-shot HSE06": {"top": {"ionisation_energy": 6.58, "electron_affinity": 1.13}, "bottom": {"ionisation_energy": 6.56, "electron_affinity": 1.11}, "gap": 5.45}, "HSE06": {"top": {"ionisation_energy": 6.48, "electron_affinity": 1.13}, "bottom": {"ionisation_energy": 6.47, "electron_affinity": 1.12}, "gap": 5.35}}, "change_in_the_crystal's_ionisation_energy_from_the_bare_film_as_the_faces'_mean": {"r²SCAN+rVV10": -2.32, "one-shot HSE06": -2.32, "HSE06": -2.43, "methods_agree_on_the_sign": "yes"}}, "r²SCAN+rVV10_structure": {"about": "Coordinations are Hoppe's effective ones, with their weighted bond lengths. An anion's charge is Bader's, with its hydrogens'. A face's anions are those down to 1.2 Å under its outer layer of cations.", "space_group_within_0.05_A": "P1", "its_cut_leaves_two_like_faces": true, "the_crystal": {"coordination": 6.7, "bond_A": 2.134, "bader_charge_e": 2.66, "anions": ["4 O on 3 cations at 2.09 Å, -1.31 e", "4 O on 4 cations at 2.20 Å, -1.36 e"]}, "layers_of_cations_from_the_top": {"coordination": [5.6, 6.6, 6.7, 6.7, 6.7, 5.5], "bond_A": [2.117, 2.151, 2.128, 2.13, 2.15, 2.115], "bader_charge_e": [2.55, 2.62, 2.66, 2.66, 2.62, 2.55]}, "spacings_between_them_A": [2.277, 2.639, 2.588, 2.647, 2.274], "their_changes_from_the_crystal's_percent": [-12.6, 1.3, -0.6, 1.6, -12.7], "each_face's_anions_and_any_foreign_ones_inside": {"top": ["1 N on 4 cations at 2.17 Å, -1.71 e", "1 NH2 on 2 cations at 2.29 Å, -0.65 e", "1 O on 2 cations at 1.99 Å, -1.28 e", "1 O on 4 cations at 2.24 Å, -1.38 e"], "bottom": ["1 N on 4 cations at 2.17 Å, -1.71 e", "1 NH2 on 2 cations at 2.29 Å, -0.65 e", "1 O on 2 cations at 2.00 Å, -1.28 e", "1 O on 4 cations at 2.23 Å, -1.38 e"]}, "cell_A": [[5.107, 0.0, 0.0], [0.842, 5.201, 0.0], [0.0, 0.0, 30.8]], "fractional_positions": {"H": "0.3990 0.4456 0.7727; 0.6129 0.6372 0.7652; 0.6357 0.1163 0.2355; 0.4219 0.9252 0.2273", "N": "0.4979 0.5266 0.7490; 0.9935 0.5009 0.6800; 0.4932 0.4979 0.3220; 0.5157 0.0089 0.2513", "O": "0.9929 0.9964 0.7406; 0.4961 0.9993 0.6776; 0.4958 0.5031 0.6589; 0.9943 0.0106 0.6540; 0.0856 0.6213 0.5967; 0.5376 0.0157 0.5900; 0.5903 0.5269 0.5781; 0.0618 0.1492 0.5720; 0.9316 0.8471 0.5148; 0.4419 0.0309 0.5021; 0.4424 0.5355 0.4987; 0.9267 0.3492 0.4848; 0.0579 0.6484 0.4272; 0.6042 0.0352 0.4242; 0.5375 0.5260 0.4111; 0.1027 0.1171 0.4006; 0.9920 0.5175 0.3461; 0.5055 0.9916 0.3419; 0.9982 0.9958 0.3205; 0.9893 0.4907 0.2597", "Zr": "0.7617 0.2466 0.7030; 0.2416 0.2726 0.6263; 0.7231 0.2281 0.5354; 0.2792 0.2996 0.4511; 0.7399 0.2380 0.3719; 0.2411 0.2675 0.2982", "Hf": "0.2261 0.7619 0.7007; 0.7415 0.7341 0.6294; 0.2819 0.8000 0.5491; 0.7254 0.7282 0.4652; 0.2496 0.7568 0.3726; 0.7500 0.7286 0.2987"}}, "run_times": ["a crystal's r²SCAN+rVV10 relaxation in VASP, with steps from PET-MAD, 5 runs (12 to 24 atoms): 246 to 776 s each on 16 vCPUs (AMD EPYC, Intel Xeon).", "a search of the faces with the learned potential PET-MAD, 5 runs (36 to 40 atoms): 128 to 451 s each on 16 vCPUs (AMD EPYC, Intel Xeon).", "a film's r²SCAN+rVV10 relaxation in VASP, with steps from PET-MAD, 5 runs (36 to 40 atoms): 516 to 1,106 s each on 16 vCPUs (AMD EPYC).", "relaxations with the learned potential PET-MAD, 3 runs (36 to 40 atoms): 21 to 29 s each on 8 vCPUs (AMD EPYC, Intel Xeon).", "a film's single points in VASP, in r²SCAN+rVV10, r²SCAN, PBEsol and the LDA, with Bader's charges by critic2, 2 runs (36 to 40 atoms): 613 to 643 s each on 16 vCPUs (AMD EPYC, Intel Xeon).", "a film's one-shot HSE06 single point in VASP, after one in r²SCAN+rVV10, 2 runs (36 to 40 atoms): 365 to 702 s each on 16 vCPUs (AMD EPYC).", "a film's HSE06 single point in VASP, after one in r²SCAN+rVV10, 2 runs (36 to 40 atoms): 1,974 to 2,815 s each on 32 vCPUs (AMD EPYC).", "a crystal's single points in VASP, in r²SCAN+rVV10, r²SCAN, PBEsol and the LDA, with Bader's charges by critic2 (12 atoms): 145 s on 8 vCPUs (Intel Xeon).", "a crystal's one-shot HSE06 single point in VASP, after one in r²SCAN+rVV10, 2 runs (12 atoms): 94 to 210 s each on 8 vCPUs (AMD EPYC, Intel Xeon).", "a crystal's HSE06 single point in VASP, after one in r²SCAN+rVV10 (12 atoms): 1,157 s on 16 vCPUs (AMD EPYC).", "a crystal's single points in VASP, in r²SCAN+rVV10, r²SCAN, PBEsol and the LDA, with Bader's charges by critic2 (12 atoms): 322 s on 16 vCPUs (AMD EPYC).", "a crystal's HSE06 single point in VASP, after one in r²SCAN+rVV10 (12 atoms): 929 s on 32 vCPUs (AMD EPYC).", "a molecule's r²SCAN+rVV10 relaxation in VASP, and its single points in the other functionals, 2 runs (3 to 4 atoms): 344 to 457 s each on 16 vCPUs (AMD EPYC, Intel Xeon)."]}